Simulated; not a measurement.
{"formula": "La3IrO7", "space_group": "Cmcm", "property": "thermal expansion", "method": {"name": "harmonic phonons by finite displacements in r²SCAN", "program": "Our DFT code for the forces and phonopy 4.13 for the interpolation, with our own scripts for the force constants and sums", "known_error": "In our tests of r²SCAN, 11 of 136 crystals with a measured structure had an imaginary mode, and in 7 crystals whose lowest mode was at 20i to 73i cm⁻¹, VASP's lay within 9 cm⁻¹ of it."}, "notes": ["The k-mesh stands for a supercell 37 Å across, and not the 48 or more that we aim at in a metal, to keep within our limits on one calculation's memory and time.", "Its magnetic state has less symmetry than its space group, as has any distortion that comes with it, which can split modes, and where it makes two kinds of one named point, the softer is listed.", "Wavevectors q are in the reciprocal axes of the conventional cell.", "The values leave out spin–orbit coupling.", "The remaining notes are on the crystal's structure and ground state.", "The ground state's band edges weren't searched for again with spin–orbit coupling, so its gap with that may be too wide. The ground state's two gaps alone don't show whether spin–orbit coupling has inverted the bands.", "The magnetic orders were compared without spin–orbit coupling, which is strong on Ir, and can change which is lowest.", "r²SCAN can choose the wrong magnetic order, or give one to a crystal that really has none."], "caution": "Some of these results are doubtful; see the notes after them.", "structure": {"cell": {"a": 11.26, "b": 7.448, "c": 7.61}, "sites": [["La", "4a", 0, 0, 0], ["La", "8g", 0.2209, 0.3153, 0.25], ["Ir", "4b", 0, 0.5, 0], ["O", "4c", 0, 0.4112, 0.25], ["O", "8g", 0.13, 0.0309, 0.25], ["O", "16h", 0.1249, 0.3198, 0.5418]], "relaxed_in": "r²SCAN", "starting_structure": "a calculated one from the Materials Project"}, "values": {"mean_linear_expansion_at_300_K_1e-6_per_K": null}, "ground_state": {"method": "r²SCAN", "program": "our DFT code", "energy_above_hull_meV_per_atom": 0, "magnetic_order": "antiferromagnetic"}, "notes_on_the_results": {"notes": ["No expansion was calculated, since the quasi-harmonic approximation needs every phonon to be real.", "With so small a gap the electrons are smeared by 0.15 eV, as a metal's are, which can put some of them across it.", "There are imaginary modes at 8 of the 8 wavevectors that were calculated. The lowest calculated mode is 333i cm⁻¹ at q = (1/2, 1/2, 0). It has 89% of its kinetic energy on O and 11% on La. O moves furthest. So the crystal, as calculated, would distort at 0 K.", "In a magnet with a gap, an imaginary mode of over half the spectrum's highest frequency may mean that the electrons' calculated state is itself unstable, or nearly so, to another order of charges or orbitals. Its size may then be far off, and it needn't show that the real crystal distorts.", "The remaining notes are on the crystal's structure and ground state.", "Without a U, the gap in r²SCAN of a compound with moments on an open d shell can be several times too narrow.", "By the formula's charges, its Ir has four 5d electrons, and in an octahedron spin–orbit coupling usually leaves such an ion with no moment (J = 0). So the real crystal may well have no moments on Ir, and no order of them. In our tests K₂OsBr₆ and Ba₂YIrO₆ kept their moments even with the coupling, though both are really non-magnetic (Warzanowski et al., doi:10.1103/PhysRevB.108.125120, 2023; and Hammerath et al., arXiv:1707.06027, 2017)."]}, "run_times": {"this_property": ["Our DFT code, r²SCAN single point, 176 runs (spin-polarised): from 91 s (44 atoms, 64 k-points) to 11 min (88 atoms, 32 k-points) on 16 vCPUs, summing to 8.4 h.", "phonopy, phonon spectrum and thermal properties from given force constants (22 atoms): 3 s on 4 vCPUs (Intel Xeon).", "phonopy, phonon density of states from given force constants (22 atoms): 2 s on 4 vCPUs (Intel Xeon).", "Together these used 135 vCPU-hours."]}}